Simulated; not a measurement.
{"formula": "Ru2O5", "space_group": "C2/c", "property": "Mössbauer parameters", "of": {"nucleus": "99Ru"}, "method": {"name": "r²SCAN", "program": "dft", "known_error": "In our tests its isomer shifts missed 11 measured ones by 0.06 mm/s on average, of a range of 1.9."}, "notes": ["The parameters are for atoms at rest. Velocities are for the γ ray of 89.4 keV. The coupling is eQVzz, for the excited level's tabulated quadrupole moment Q of +231 mb (Stone, IAEA, INDC(NDS)-0833, 2021).", "The hyperfine field rests on the calculated magnetic order, leaves out its orbital and dipolar parts, which can be as large, and isn't given as a value. In our tests on two oxides, with parallel spins, it was 0.9 and 2.9 times the measured one.", "The isomer shift is against Ru metal, from the density at the nucleus by a straight line that is fitted to the measured shifts of 11 sites. Four of those are complex ions, which we calculated in salts of our own choice. We haven't compared this nucleus's calculated couplings with measured ones.", "The gradients are those of the magnetic state, whose order, uneven filling of the orbitals or slight distortion can give a site a gradient or an asymmetry that the structure's symmetry forbids.", "The gradient at Ru depends on how its open d shell is filled, which spin–orbit coupling, left out here, can change. In our tests on four salts of Fe with nearly degenerate d orbitals, the splittings were mostly 1.6 to 3 times too large.", "Where the asymmetry is near 1, the signs and Vzz's axis say little.", "The remaining notes are on the crystal's structure and ground state.", "Without a U, r²SCAN can turn an insulating oxide or halide with moments into a metal.", "r²SCAN can give a metal moments that are too large, or that the real one lacks, and can choose the wrong order."], "caution": "The crystal's structure or ground state is in some doubt; see the notes after the results.", "values": {"sites": {"Ru": {"isomer_shift_mm_per_s": 0.03, "quadrupole_coupling_mm_per_s": 0.22, "Vzz_1e21_V_per_m2": 2.84, "asymmetry": 0.84, "Vzz_axis": "at 69° to its shortest bond (to O)", "contact_hyperfine_field_T": null}}}, "structure": {"cell": {"a": 12.233, "b": 4.71, "c": 5.26, "beta": 102.38}, "sites": [["Ru", "8f", 0.1407, 0.2443, 0.2817], ["O", "4e", 0, 0.413, 0.25], ["O", "8f", 0.1019, 0.0674, 0.9633], ["O", "8f", 0.201, 0.4179, 0.6335]], "relaxed_in": "r²SCAN", "starting_structure": "a calculated one from the Alexandria database"}, "ground_state": {"method": "r²SCAN", "program": "dft", "energy_above_hull_meV_per_atom": 0, "magnetic_order": "antiferromagnetic"}, "notes_on_the_results": {"notes": ["At Ru the calculation gives a contact hyperfine field of size 36.6 T.", "By Löwdin's projections, Ru's d orbitals hold 6.03 electrons, and dxy + dx²−y² − (dxz + dyz)/2 − dz² is −0.01, with z along the axis of Vzz. These counts move charge from anions to cations, so they compare only between sites with like neighbours, and to about 0.03 electron. A positive imbalance makes Vzz more positive, but uneven p orbitals, which aren't counted, often outweigh it.", "The remaining notes are on the crystal's structure and ground state.", "The ground state leaves out spin–orbit coupling, which is strong on Ru, and can change or remove the moments, and with them the order and any gap."]}, "run_times": {"this_property": ["r²SCAN single point with electric field gradients, 2 runs (14 atoms, spin-polarised): 2.0 min (672 k-points) and 3.1 min (1,452 k-points) on 16 vCPUs.", "r²SCAN single point (14 atoms, 672 k-points, spin-polarised): 95 s on 16 vCPUs (AMD EPYC).", "Together these used 1.8 vCPU-hours."]}}